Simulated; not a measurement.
{"formula": "AgAmBr6", "space_group": "C2/m", "property": "effective masses", "method": {"name": "r²SCAN+rVV10 without spin–orbit coupling or phonons, as the bare bands' conductivity masses, averaged over each edge's carriers at 300 K", "program": "The DFT code and BoltzTraP2 26.3.1", "known_error": "We have no test on magnets or on bands as narrow as its electrons', whose masses depend strongly on the functional, and whose real carriers often hop as small polarons."}, "notes": ["A carrier's mass is the harmonic mean over directions.", "The distance to the next band is the least at one k-point, among the states within 0.1 eV of the edge.", "The moments are held in their order, which a real crystal may have lost at 300 K. Another order, even of nearly the same energy, can halve or double a heavy mass.", "Values are capped at 50 mₑ. A heavier mass is only rough, and the interpolation's noise can make it far too light.", "The magnetic cell is 4 times as large as the crystal's primitive cell. That folds the bands, so the next band can be the same one, brought from another wavevector.", "In reality an actinide's 5f bands are much changed by spin–orbit coupling and by correlation, which are left out, so the figures for any edge that is made of them are only a rough guide.", "The remaining notes are on the crystal's structure and ground state.", "Nearly all the compounds of Am from which the hull is built are copies of like elements' compounds, so a missing competing phase is likelier than usual.", "A partly filled 5f shell has several states in r²SCAN, and a calculation can end in one that is up to 0.1 eV per atom above the lowest, with another gap and another ranking of the magnetic orders. In our tests against measurement, r²SCAN bound trivalent americium too weakly, by about 0.8 eV for each Am atom, and tetravalent by 0.4. So it can make americium divalent where it really isn't.", "The ground state's moments on americium are the spins alone, without the orbital moments that spin–orbit coupling brings. In trivalent americium, the usual kind, the orbital moment cancels the spin, so americium may really have no moment.", "r²SCAN puts the filled 5f levels of americium too high and the empty ones too low, so the real gap may be much wider than r²SCAN's, as it was by 1.5 to 2 eV in our tests of three dioxides.", "r²SCAN+rVV10 can choose the wrong magnetic order, or give one to a crystal that really has none."], "caution": "Some of these results are doubtful; see the notes after them.", "values": {"electron_mass_mₑ": 9.9, "electron_masses_by_direction_mₑ": {"along [101]": 5.4, "at 3° from [10−1]": 8.7, "along b": "over 50"}, "electron_mass_within_layers_mₑ": 6.6, "electron_density_of_states_mass_mₑ": 8.9, "effective_density_of_conduction_states_at_300_K_per_cm3": 6.6e+20, "distance_to_the_next_conduction_band_of_its_spin_eV": 0.0, "hole_mass_mₑ": 2.7, "hole_masses_by_direction_mₑ": {"at 8° from [101]": 1.3, "at 11° from [10−1]": 3.7, "along b": 24}, "hole_mass_within_layers_mₑ": 1.9, "hole_density_of_states_mass_mₑ": 5.3, "effective_density_of_valence_states_at_300_K_per_cm3": 3.1e+20, "distance_to_the_next_valence_band_of_its_spin_eV": 0.0}, "structure": {"cell": {"a": 7.074, "b": 11.243, "c": 6.741, "beta": 111.13}, "sites": [["Ag", "2a", 0, 0, 0], ["Am", "2d", 0, 0.5, 0.5], ["Br", "4i", 0.2609, 0, 0.7363], ["Br", "8j", 0.2252, 0.1678, 0.2419]], "relaxed_in": "r²SCAN+rVV10", "starting_structure": "a guess, made by putting other elements into another crystal's structure, with its cell estimated from like compounds, by learned potentials and a fit to DFT's volumes"}, "ground_state": {"method": "r²SCAN+rVV10", "program": "dft", "energy_above_hull_meV_per_atom": 89, "magnetic_order": "antiferromagnetic"}, "notes_on_the_results": {"notes": ["Electrons: 5.36 mₑ along [101], 8.70 at 3° from [10−1] and 470 along b, with a harmonic mean of 9.88. Within the layers the mass runs from 5.36 mₑ along [101] to 8.70 at 3° from [10−1], with a harmonic mean of 6.63. Their density-of-states mass, with all bands and valleys, is 8.87 mₑ. At the edge's own wavevector, the next band of its spin lies 0.22 eV higher. Among the states within 0.1 eV of the edge, that vertical distance falls to zero.", "The gap of these bands, 0.11 eV, is well under HSE06's, 0.51, so their edges may be other states than the real ones, or have other shapes.", "The remaining notes are on the crystal's structure and ground state.", "The ground state's band edges weren't searched for again with spin–orbit coupling, so its gap with that may be too wide."]}, "run_times": {"this_property": ["r²SCAN+rVV10 single point with band energies, 9 runs (32 atoms, 112 k-points, spin-polarised): from 3.0 min (bands at 1 k-point) to 11 min (bands at 160 k-points) on 16 vCPUs, summing to 55 min.", "BoltzTraP2, band interpolation and Boltzmann transport (32 atoms, 26 bands, 438 irreducible k-points): 7 s on 4 vCPUs (AMD EPYC).", "Together these used 15 vCPU-hours."]}}